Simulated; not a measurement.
{"formula": "CaGa2Se4", "space_group": "I422", "property": "electric field gradients and quadrupole couplings", "method": {"name": "r²SCAN+rVV10", "program": "dft", "known_error": "In our tests on 74 crystals, 83 quadrupole couplings of various elements lay typically 10% from the measured ones, and within 25% four times in five, though small ones can be far off."}, "notes": ["The gradients are for atoms at rest. Vzz is the tensor's principal value of largest size. A coupling is the size of eQVzz/h, for the isotope's tabulated quadrupole moment Q (Stone, IAEA, INDC(NDS)-0833, 2021).", "The remaining notes are on the crystal's structure and ground state.", "The gap in r²SCAN+rVV10 is typically 20 to 30% too narrow, by our tests."], "structure": {"cell": {"a": 7.487, "c": 6.196}, "sites": [["Ca", "2a", 0, 0, 0], ["Ga", "4c", 0, 0.5, 0], ["Se", "8j", 0.1749, 0.6749, 0.25]], "relaxed_in": "r²SCAN+rVV10", "starting_structure": "a calculated one from the Alexandria database"}, "values": {"sites": {"Ca": {"Vzz_1e21_V_per_m2": 0.5, "asymmetry": 0.0, "isotope": "43Ca", "quadrupole_coupling_size_MHz": 0.495, "highest_NQR_line_MHz": 0.106}, "Ga": {"Vzz_1e21_V_per_m2": 1.41, "asymmetry": 0.69, "Vzz_axis": "at right angles to c", "isotope": "69Ga", "quadrupole_coupling_size_MHz": 5.84, "highest_NQR_line_MHz": 3.15}, "Se": {"Vzz_1e21_V_per_m2": -21.2, "asymmetry": 0.39}}}, "ground_state": {"method": "r²SCAN+rVV10", "program": "dft", "energy_above_hull_meV_per_atom": 34, "magnetic_order": "none"}, "notes_on_the_results": {"notes": ["By Löwdin's projections, Ga's p orbital along the axis of Vzz holds 0.59 electrons, and the two across it 0.58 each on average. These counts move charge from anions to cations, so they compare only between sites with like neighbours, and to about 0.03 electron. In our tests an imbalance of under 0.2 electron followed the gradient poorly.", "The remaining notes are on the crystal's structure and ground state.", "The crystal lies 34 meV per atom above another structure of this formula, a measured one (COD 1537523) in space group Fddd."]}, "run_times": {"this_property": ["r²SCAN+rVV10 single point with electric field gradients (7 atoms, 6×6×6 k-mesh): 12 s on 4 vCPUs (AMD EPYC).", "r²SCAN+rVV10 single point (7 atoms, 6×6×6 k-mesh): 16 s on 4 vCPUs (AMD EPYC).", "Together these used 1.9 vCPU-minutes."]}}